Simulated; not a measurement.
{"formula": "In2AlSb3", "space_group": "I-4m2", "property": "Raman spectrum", "method": {"name": "harmonic modes at Γ, from force constants by displacements in r²SCAN+rVV10, and Born charges and Raman tensors by perturbation theory in r²SCAN, with Placzek's formula for a powder's areas at 532 nm and 300 K, off resonance", "program": "The DFT code, with our own scripts for the modes, their symmetries and their areas", "known_error": "In our tests on 40 insulators, half of 110 measured Raman lines were met within 1.4%, and nine in ten within 7%."}, "notes": ["Strongest means of largest area. Widths aren't calculated, and a narrow line may stand taller.", "Only a few kinds of bond are examined in naming a mode's motion, so it may also stretch others.", "Polar modes are given at their transverse frequencies, with only the Raman area that is scattered within about 15 cm⁻¹ of those. Their longitudinal and oblique waves scatter at other frequencies, and are left out of the lines, the total and the shares.", "The values leave out spin–orbit coupling.", "The remaining notes are on the crystal's structure and ground state.", "Without spin–orbit coupling, a narrow gap in r²SCAN+rVV10 of a compound of Sb, Te, Hg or Tl can be too wide as well as too narrow.", "With spin–orbit coupling a gap in r²SCAN+rVV10 is usually too narrow, so it needn't be nearer the real one than the gap without."], "caution": "Some of these results are doubtful; see the notes after them.", "structure": {"cell": {"a": 4.519, "c": 19.214}, "sites": [["In", "4e", 0, 0, 0.3365], ["Al", "2a", 0, 0, 0], ["Sb", "2c", 0, 0.5, 0.25], ["Sb", "4f", 0, 0.5, 0.5762]], "relaxed_in": "r²SCAN+rVV10", "starting_structure": "a calculated one, made by putting other elements into a structure from the Materials Project or the Crystallography Open Database and relaxing it with the learned potential PET-OMat"}, "values": {"lines_allowed_by_symmetry": 10, "strongest_line_cm-1": null, "strongest_line_percent_of_area": null, "strongest_line_efficiency_1e-9_per_cm_per_sr": null, "total_efficiency_1e-9_per_cm_per_sr": null, "lines": [{"frequency_cm-1": 40, "symmetry": "E", "area_percent_of_strongest": null, "kinetic_energy_and_motion": "In 54%, Sb 45%"}, {"frequency_cm-1": 56, "symmetry": "E", "area_percent_of_strongest": null, "kinetic_energy_and_motion": "Sb 71%, In 16%"}, {"frequency_cm-1": 111, "symmetry": "A1", "area_percent_of_strongest": null, "kinetic_energy_and_motion": "Sb 57%, In 43%"}, {"frequency_cm-1": 125, "symmetry": "B2", "area_percent_of_strongest": null, "kinetic_energy_and_motion": "Sb 85%"}, {"frequency_cm-1": 174, "symmetry": "E", "area_percent_of_strongest": null, "kinetic_energy_and_motion": "Sb 56%, In 44%; stretches In–Sb"}, {"frequency_cm-1": 179, "symmetry": "E", "area_percent_of_strongest": null, "kinetic_energy_and_motion": "Sb 51%, In 48%; stretches In–Sb"}, {"frequency_cm-1": 179, "symmetry": "A1", "area_percent_of_strongest": null, "kinetic_energy_and_motion": "In 57%, Sb 43%; stretches In–Sb"}, {"frequency_cm-1": 184, "symmetry": "B2", "area_percent_of_strongest": null, "kinetic_energy_and_motion": "In 53%, Sb 47%; stretches In–Sb"}, {"frequency_cm-1": 292, "symmetry": "E", "area_percent_of_strongest": null, "kinetic_energy_and_motion": "Al 82%, Sb 18%; stretches Al–Sb"}, {"frequency_cm-1": 312, "symmetry": "B2", "area_percent_of_strongest": null, "kinetic_energy_and_motion": "Al 91%; stretches Al–Sb"}], "optical_modes_by_where_symmetry_allows_them": {"Raman": "2A1", "Raman and infrared": "3B2 + 5E"}, "mean_electronic_permittivity": 12.85}, "ground_state": {"method": "r²SCAN+rVV10", "program": "dft", "energy_above_hull_meV_per_atom": 8, "magnetic_order": "none"}, "notes_on_the_results": {"notes": ["In r²SCAN+rVV10 the least direct gap is only 0.69 eV, under our limit of 0.7 eV, below which a response of third order depends strongly on the gap, and may not be converged. So the lines' areas are unsettled, and nothing that rests on them counts as a value.", "Its lines under 50 cm⁻¹ aren't counted among the strongest, in the shares or in the efficiencies. They lie close to the laser's own line, and their areas go nearly as the inverse square of an unsure frequency. As calculated, and in percent of the strongest line above 50 cm⁻¹, the area is 4 at 40 cm⁻¹.", "By the unsettled areas, the line of largest area above 50 cm⁻¹, at 179 cm⁻¹ and of symmetry E, has an efficiency of 4646 × 10⁻⁹ per cm and steradian, and 26% of the area of all the transverse lines above 50 cm⁻¹. Together, they have 18173 × 10⁻⁹ per cm and steradian.", "The line at 56 cm⁻¹ is 69% as strong as the strongest, so the calculation's error could make them change places.", "For the three strongest lines above 50 cm⁻¹ by the unsettled areas, the sites with at least 15% of the kinetic energy are: In (48%) and Sb1 (43%) in the E line at 179 cm⁻¹; Sb2 (68%) and In (16%) in the E line at 56 cm⁻¹; Al (82%) and Sb2 (18%) in the E line at 292 cm⁻¹. An element's sites are numbered in the structure's order.", "With a least direct gap of only 0.69 eV in r²SCAN+rVV10, the Raman strengths are rough, and in our test a gap of 1.2 eV gave ZnO the wrong strongest line. They grow fast as a gap narrows, so any error in the gap shows in them, and a laser of 2.33 eV that is near the real gap, or above it, gives other strengths, by resonance.", "A separate calculation of its harmonic spectrum, by frozen waves, found no imaginary mode at its own wavevectors."]}, "run_times": {"this_property": ["r²SCAN+rVV10 finite-difference Γ-point phonons with their ground state (6 atoms, 243 k-points): 50 s on 16 vCPUs (AMD EPYC).", "r²SCAN DFPT permittivity and Born charges with their ground state (6 atoms, 243 k-points, further k-points of its own for the field's response): 36 s on 16 vCPUs (AMD EPYC).", "r²SCAN DFPT Raman tensors and χ⁽²⁾ with their ground state (6 atoms, 5×5×5 k-mesh, 9×9×9 k-mesh for the density and further k-points of its own for the field's response): 9.0 min on 16 vCPUs (AMD EPYC).", "Together these used 2.8 vCPU-hours."]}}